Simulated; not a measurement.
{"material": "amorphous SiO₂/largely crystalline HfO₂ with an oxide layer of 75% Li and 25% Sr", "family": "dipole layers between amorphous silica and largely crystalline hafnia", "design": {"dopant": "Sr", "codopant": "Li", "share": 75}, "added_cations_1e14_per_cm2": {"Li": 5.44, "Sr": 1.81}, "method": "Learned potentials made this structure. NEP89 quenched the two films, and PET-MAD relaxed them, and then, with every mass set to 25 u, melted the middle of the stack at 5000 K, held it at 3200 K for 4.5 ps, cooled it to 1400 K in 9 ps and then to 100 K, and relaxed it. r²SCAN at 500 eV (PAW, Γ point, dipole correction) then relaxed it for up to 12 steps, towards 0.12 eV/Å. Atoms tagged 0 stayed where the potentials put them, and those tagged 2 moved as one body. The undoped stacks' and crystalline oxides' values were calculated beforehand in the DFT code, with the same PAW files. A threshold shift is the vacuum step of a blank, which is the same stack with a layer of HfO₂, less this stack's.", "check_against_measurements": "This method missed its check: for six elements, differences between mean shifts were 0.32 V off, where 0.25 was allowed and predicting no change gives 0.44. That supports a large change's direction, and not its size. The other quantities are unchecked. No measured shift was compared for Li. Measured with Sr alone, in other stacks: the most negative of five caps of unknown dose (Kirsch et al., Applied Physics Letters, 2008), whose shifts were 0.25 to 0.6 V in size (Sivasubramani et al., VLSI Symposium 2007).", "limits": "There is no silicon channel, gate metal or fixed charge, and the layer was put at the interface by hand. The potentials have no explicit long-range electrostatics. PET-MAD's energies favour large dipoles more than r²SCAN's do, so it probably exaggerates differences between layers. The slab's free faces can set its gap. The melt's height is fixed by an assumed volume for each oxide, which the added thickness mostly repeats.", "note": "This is one small glass. Its step scatters from glass to glass by 0.6 to 1.2 V, depending on the layer, so only the mean of many is a prediction. A state's shares are as the DFT code divides it among the atoms, and another division would give other shares.", "zero_of_the_shifts": "The blank only adds HfO₂ to HfO₂, which should shift nothing, yet its vacuum step lies 0.26 ± 0.05 V from that of the stack with no layer, for an unknown cause. So the zero of these shifts is unsure by about that much, and those from the blank were mostly more negative than the measured ones.", "threshold_shift_of_all_cells_V": {"mean": -1.035, "standard_error": 0.076, "cells": 128, "mean_from_the_stack_with_no_layer": -0.77}, "r2SCAN": {"vacuum_step_hafnia_less_silica_eV": -0.375, "slab_gap_eV": 4.284, "highest_filled_state_shares": {"O": 0.93, "Si": 0.05, "Hf": 0.0, "Li": 0.02, "Sr": 0.0}, "lowest_empty_state_shares": {"O": 0.41, "Si": 0.01, "Hf": 0.56, "Li": 0.01, "Sr": 0.01}, "threshold_shift_V": -1.145, "largest_force_left_eV_per_angstrom": 0.104, "dopants": {"Li": {"effective_coordination_number": 2.81, "oxygen_bond_angstrom": 1.948, "share_of_its_oxygens_on_Si": 0.44, "share_of_its_oxygens_on_Hf": 0.81}, "Sr": {"effective_coordination_number": 5.1, "oxygen_bond_angstrom": 2.556, "share_of_its_oxygens_on_Si": 0.1, "share_of_its_oxygens_on_Hf": 1.0}}, "Si_O_Si_bridges": 42, "oxygens_on_one_Si": 12, "O_O_bonds": 0}, "structure_from_the_learned_potentials": {"cell_angstrom": [10.5, 10.5, 28.0], "elements": "O Si O Si O O O Si O O Si Si O O Si Si O Si O Si O O O O O O Si O O Si Si O Si O O O O O O O O O Si O Si Si Si Si O O O O O O O O Si Si O O O O Si Si O O Si O O O O Si O O Hf O Hf O O O O O O O Hf Hf O Hf O O O O O O O O O O O Hf O Hf O O O Hf Hf O Hf O Hf O O O O Hf O O O O O Hf Hf Hf O Hf O Hf O O O O O Hf Hf O Hf Hf Hf O Hf O Hf O O O O Li Sr Sr Li Li Li O Li Li O", "tags": "1001101011100111000101100011100111001000000110010111100010001011001111101211211111111112221221112222222121112221222121212221111122212112222111221111111111111", "positions_angstrom": [[5.494, 0.74, 12.002], [8.084, 5.656, 6.586], [2.458, 1.23, 7.782], [1.06, 1.341, 11.849], [4.386, 6.283, 9.909], [4.621, 7.228, 5.491], [2.353, 3.27, 9.82], [8.967, 0.831, 7.17], [1.941, 7.236, 10.557], [6.206, 8.379, 10.692], [2.639, 3.698, 11.36], [7.81, 8.662, 6.788], [7.625, 8.585, 8.421], [0.959, 7.491, 12.839], [1.92, 6.538, 11.998], [6.782, 9.394, 9.55], [8.011, 5.58, 8.214], [2.859, 3.557, 5.753], [8.404, 7.239, 6.259], [9.328, 4.406, 15.204], [5.014, 1.647, 7.229], [4.289, 1.368, 14.32], [0.894, 0.07, 12.805], [6.356, 9.006, 6.156], [0.539, 3.223, 7.951], [4.599, 8.04, 7.954], [4.753, 0.168, 13.336], [9.348, 4.377, 10.191], [3.57, 6.678, 12.349], [5.016, 5.669, 5.905], [3.93, 6.607, 8.381], [7.571, 2.427, 11.838], [1.203, 7.389, 9.147], [3.566, 9.672, 12.757], [9.648, 1.973, 6.222], [4.716, 5.544, 7.483], [1.114, 0.859, 10.282], [10.43, 6.488, 8.938], [6.643, 5.344, 5.821], [5.637, 10.237, 8.744], [2.336, 6.854, 8.138], [2.965, 3.714, 7.364], [6.07, 1.26, 8.376], [4.179, 4.227, 11.556], [4.625, 5.791, 11.432], [10.417, 3.417, 6.432], [4.815, 8.59, 6.425], [7.214, 7.327, 11.542], [9.85, 0.458, 8.465], [9.79, 9.606, 10.917], [8.706, 0.79, 13.499], [2.303, 2.339, 12.189], [1.685, 4.927, 11.867], [3.967, 4.629, 5.158], [7.546, 1.38, 7.728], [0.984, 8.976, 9.03], [6.619, 1.389, 11.064], [3.644, 0.997, 6.64], [3.87, 9.921, 6.21], [9.304, 4.615, 6.201], [5.601, 9.78, 14.402], [1.226, 3.705, 5.449], [9.04, 5.724, 9.494], [8.842, 2.278, 12.838], [8.76, 9.914, 6.382], [3.258, 1.998, 5.393], [0.13, 10.176, 9.671], [7.47, 0.123, 10.418], [5.976, 2.124, 9.75], [3.06, 4.6, 15.661], [7.947, 8.136, 12.735], [2.073, 2.758, 8.317], [7.814, 10.414, 18.682], [3.257, 9.004, 21.02], [6.68, 1.58, 18.645], [8.406, 7.648, 19.066], [1.505, 7.89, 21.306], [7.006, 7.77, 16.851], [2.173, 10.124, 18.173], [3.663, 1.796, 16.852], [1.507, 7.778, 19.253], [0.061, 5.432, 14.987], [2.142, 10.197, 15.467], [6.645, 1.364, 16.635], [3.363, 8.428, 18.383], [3.238, 1.306, 18.676], [5.075, 7.869, 19.246], [10.256, 10.477, 22.408], [8.504, 4.074, 22.834], [5.003, 4.074, 22.842], [5.125, 0.12, 18.617], [8.507, 1.268, 22.783], [1.507, 9.328, 22.832], [0.983, 5.148, 17.905], [8.906, 3.478, 13.91], [10.134, 0.761, 17.255], [10.254, 9.004, 21.019], [8.504, 9.326, 22.834], [5.004, 6.517, 22.785], [3.256, 5.224, 22.41], [10.252, 1.227, 20.824], [3.257, 10.473, 22.411], [1.502, 6.518, 22.777], [1.586, 2.594, 19.06], [1.501, 1.27, 22.781], [0.666, 9.769, 16.675], [10.358, 6.752, 18.694], [6.097, 6.186, 11.997], [6.755, 10.475, 22.411], [3.258, 3.754, 21.02], [8.503, 2.638, 21.308], [9.077, 5.078, 18.519], [6.751, 3.755, 21.021], [3.257, 1.227, 20.828], [5.006, 9.325, 22.838], [10.251, 3.408, 18.257], [6.75, 6.478, 20.829], [4.915, 2.615, 19.206], [6.752, 9.006, 21.018], [10.337, 9.081, 14.664], [10.255, 6.476, 20.824], [8.504, 7.89, 21.308], [6.754, 5.223, 22.412], [9.43, 9.529, 12.906], [8.104, 5.355, 15.706], [1.81, 5.936, 16.01], [5.786, 5.198, 17.567], [1.969, 9.035, 13.901], [1.508, 4.076, 22.834], [3.256, 6.477, 20.827], [5.008, 1.268, 22.787], [4.568, 9.051, 16.821], [8.506, 6.515, 22.778], [4.958, 0.414, 16.083], [7.483, 5.933, 17.535], [10.256, 3.752, 21.019], [5.005, 7.887, 21.31], [1.507, 2.638, 21.307], [10.256, 5.224, 22.408], [8.555, 2.509, 19.094], [6.667, 8.868, 18.46], [3.144, 6.806, 17.366], [5.004, 2.637, 21.311], [6.754, 1.229, 20.827], [9.692, 3.292, 16.356], [2.579, 7.446, 14.904], [10.199, 2.253, 11.915], [3.438, 2.845, 15.238], [3.692, 4.776, 18.58], [4.977, 7.106, 15.456], [8.67, 1.46, 16.188], [4.15, 8.596, 11.305], [10.026, 2.855, 9.859], [8.303, 6.769, 10.532], [9.518, 0.564, 19.084], [9.693, 7.278, 15.25], [0.062, 7.78, 16.972]]}, "structure_after_r2SCAN": {"cell_angstrom": [10.5, 10.5, 28.0], "elements": "O Si O Si O O O Si O O Si Si O O Si Si O Si O Si O O O O O O Si O O Si Si O Si O O O O O O O O O Si O Si Si Si Si O O O O O O O O Si Si O O O O Si Si O O Si O O O O Si O O Hf O Hf O O O O O O O Hf Hf O Hf O O O O O O O O O O O Hf O Hf O O O Hf Hf O Hf O Hf O O O O Hf O O O O O Hf Hf Hf O Hf O Hf O O O O O Hf Hf O Hf Hf Hf O Hf O Hf O O O O Li Sr Sr Li Li Li O Li Li O", "tags": "1001101011100111000101100011100111001000000110010111100010001011001111101211211111111112221221112222222121112221222121212221111122212112222111221111111111111", "positions_angstrom": [[5.491, 0.546, 11.982], [8.084, 5.656, 6.586], [2.458, 1.23, 7.782], [1.065, 1.219, 11.886], [4.363, 6.264, 9.91], [4.621, 7.228, 5.491], [2.347, 3.216, 9.828], [8.967, 0.831, 7.17], [1.928, 7.219, 10.568], [6.2, 8.319, 10.662], [2.61, 3.625, 11.378], [7.81, 8.662, 6.788], [7.625, 8.585, 8.421], [0.89, 7.42, 12.824], [1.871, 6.47, 11.99], [6.764, 9.366, 9.546], [8.011, 5.58, 8.214], [2.859, 3.557, 5.753], [8.404, 7.239, 6.259], [9.438, 4.162, 15.218], [5.014, 1.647, 7.229], [4.447, 1.049, 14.38], [0.957, -0.075, 12.826], [6.356, 9.006, 6.156], [0.539, 3.223, 7.951], [4.599, 8.04, 7.954], [4.855, -0.108, 13.344], [9.384, 4.323, 10.135], [3.522, 6.595, 12.338], [5.016, 5.669, 5.905], [3.93, 6.607, 8.381], [7.548, 2.274, 11.915], [1.201, 7.39, 9.15], [3.619, 9.439, 12.82], [9.648, 1.973, 6.222], [4.716, 5.544, 7.483], [1.117, 0.802, 10.301], [10.43, 6.488, 8.938], [6.643, 5.344, 5.821], [5.637, 10.237, 8.744], [2.336, 6.854, 8.138], [2.965, 3.714, 7.364], [6.07, 1.26, 8.376], [4.152, 4.166, 11.544], [4.59, 5.729, 11.426], [10.417, 3.417, 6.432], [4.815, 8.59, 6.425], [7.197, 7.269, 11.52], [9.85, 0.458, 8.465], [9.785, 9.549, 10.927], [8.766, 0.616, 13.55], [2.284, 2.262, 12.202], [1.644, 4.863, 11.838], [3.967, 4.629, 5.158], [7.546, 1.38, 7.728], [0.984, 8.976, 9.03], [6.606, 1.278, 11.084], [3.644, 0.997, 6.64], [3.87, 9.921, 6.21], [9.304, 4.615, 6.201], [5.758, 9.464, 14.342], [1.226, 3.705, 5.449], [9.056, 5.686, 9.484], [8.842, 2.104, 12.878], [8.76, 9.914, 6.382], [3.258, 1.998, 5.393], [0.108, 10.152, 9.684], [7.487, 0.063, 10.404], [5.98, 2.072, 9.787], [3.193, 4.219, 15.36], [7.953, 8.039, 12.718], [2.073, 2.758, 8.317], [8.077, 9.974, 18.618], [3.459, 8.458, 21.028], [6.899, 1.145, 18.61], [8.599, 7.138, 19.104], [1.706, 7.344, 21.314], [6.938, 7.312, 17.012], [2.263, 9.675, 18.232], [3.832, 1.386, 16.884], [1.774, 7.197, 19.248], [0.192, 5.157, 14.991], [2.089, 10.04, 15.499], [6.868, 1.028, 16.62], [3.518, 7.956, 18.276], [3.382, 0.852, 18.69], [5.195, 7.465, 19.235], [10.457, 9.931, 22.416], [8.706, 3.528, 22.842], [5.205, 3.528, 22.85], [5.421, -0.396, 18.439], [8.708, 0.723, 22.791], [1.709, 8.782, 22.84], [1.2, 4.684, 17.795], [8.917, 3.334, 13.899], [10.384, 0.669, 17.381], [10.456, 8.458, 21.027], [8.705, 8.78, 22.842], [5.206, 5.971, 22.793], [3.458, 4.678, 22.418], [10.454, 0.681, 20.832], [3.459, 9.928, 22.419], [1.704, 5.972, 22.785], [1.803, 2.132, 19.06], [1.703, 0.724, 22.789], [0.741, 9.536, 16.778], [10.596, 6.248, 18.662], [6.061, 6.142, 11.99], [6.957, 9.929, 22.419], [3.459, 3.208, 21.028], [8.705, 2.093, 21.316], [9.3, 4.598, 18.471], [6.953, 3.209, 21.029], [3.458, 0.682, 20.836], [5.207, 8.779, 22.846], [10.432, 2.859, 18.159], [6.951, 5.932, 20.837], [5.092, 2.049, 19.233], [6.954, 8.46, 21.026], [10.352, 8.889, 14.736], [10.456, 5.931, 20.832], [8.705, 7.344, 21.316], [6.955, 4.677, 22.42], [9.504, 9.349, 12.943], [8.246, 5.11, 15.776], [2.024, 5.519, 15.947], [6.124, 4.43, 17.841], [2.005, 8.844, 13.98], [1.709, 3.53, 22.842], [3.458, 5.932, 20.835], [5.21, 0.722, 22.795], [4.346, 8.761, 16.61], [8.708, 5.97, 22.786], [5.152, 0.052, 16.111], [7.627, 5.473, 17.661], [10.458, 3.206, 21.027], [5.207, 7.341, 21.317], [1.708, 2.093, 21.315], [10.458, 4.678, 22.415], [8.755, 2.046, 19.115], [6.943, 8.401, 18.653], [3.447, 6.302, 17.262], [5.206, 2.091, 21.319], [6.955, 0.683, 20.835], [9.798, 2.954, 16.264], [2.57, 7.188, 14.89], [10.183, 2.099, 11.934], [3.539, 2.43, 15.248], [3.92, 4.338, 18.663], [5.119, 6.981, 15.265], [8.777, 1.212, 16.046], [4.035, 8.456, 11.257], [10.013, 2.755, 9.928], [8.289, 6.692, 10.528], [9.685, 0.205, 19.143], [9.913, 7.019, 15.318], [0.217, 7.504, 17.079]]}, "run_times": ["melt and quench of 2 cells with the learned potential PET-MAD, 64 runs (157 atoms): 3,216 to 5,076 s each on 4 vCPUs (AMD EPYC).", "r²SCAN relaxation, 128 runs (157 atoms): 80 to 782 s each on 16 vCPUs (AMD EPYC, Intel Xeon).", "HSE06 single point, 4 runs (157 atoms): 375 to 654 s each on 16 vCPUs (AMD EPYC)."]}